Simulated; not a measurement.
{"formula": "Ba3In2P4", "space_group": "C2/c", "property": "point defect", "of": {"defect": "Ba on In's site"}, "method": {"name": "r²SCAN+rVV10 supercell at one k-point, searched from several starting structures in PBEsol, corrected for its size, and set against HSE06's band edges", "program": "VASP 6.6.1, with our DFT code for the band edges and the permittivity, and pydefect 0.10.1 for the correction"}, "notes": ["Charges from +3 to −1 were calculated, in a supercell of 54 atoms whose images lie 10.9 Å apart. There, at one mean-value k-point, away from Γ, VASP relaxed 18 defect structures with PBEsol, and then, with r²SCAN+rVV10, the best at each charge that the defect held. A relaxation stops, often at its first step in the second functional, once it is predicted to gain under 4 meV more in the first or 8 meV in the second, and that gain is counted. One that runs out of steps may have up to 50 meV left. The size correction (after Kumagai and Oba) uses a static permittivity of 16 to 21 by axis.", "This Ba has no valence electron left to give once the defect's charge is −1, so at +1 the further holes are on the host's atoms. Only the nearest neighbours are listed, so longer bonds may be left out.", "The remaining notes are on the crystal's structure and ground state.", "The gap in r²SCAN+rVV10 is typically 20 to 30% too narrow, by our tests."], "caution": "Some of these results are doubtful; see the notes after them.", "values": {"host_band_gap_eV": 1.82, "stable_charges": [1, -1], "transition_levels": [{"charges": "+1/-1", "above_valence_band_eV": 0.65, "below_conduction_band_eV": 1.17}], "formation_energy_with_fermi_level_at_valence_band_top_eV": {"+1": 1.54, "-1": 2.83}, "formation_energy_with_fermi_level_in_mid_gap_eV": 1.92, "growth_for_these_energies": {"favours_the_defect": "most", "chemical_potentials_from_elements_at_0_K_eV": {"Ba": -1.91, "In": -0.47}, "in_equilibrium_with": ["solid Ba₃P₄ from the Materials Project", "solid Ba₃InP₃ (structure by analogy)"]}, "opposite_growth": {"chemical_potentials_from_elements_at_0_K_eV": {"Ba": -2.34, "In": -0.4}, "in_equilibrium_with": ["solid BaIn₂P₂ from the Materials Project", "solid BaP₂ from the Materials Project"], "adds_to_formation_energy_eV": 0.5}}, "structure": {"cell": {"a": 14.012, "b": 10.871, "c": 7.07, "beta": 90.14}, "sites": [["Ba", "4e", 0, 0.0989, 0.25], ["Ba", "8f", 0.1225, 0.3705, 0.5438], ["In", "8f", 0.2037, 0.1224, 0.9158], ["P", "8f", 0.1162, 0.3253, 0.027], ["P", "8f", 0.1581, 0.0854, 0.568]], "relaxed_in": "r²SCAN+rVV10", "starting_structure": "a calculated one from the Materials Project"}, "ground_state": {"method": "r²SCAN+rVV10", "program": "our DFT code", "energy_above_hull_meV_per_atom": 0, "magnetic_order": "none"}, "notes_on_the_results": {"notes": ["Aligned by the mean electrostatic potential, HSE06's valence-band top lies 0.22 eV below r²SCAN+rVV10's, and its conduction-band bottom 0.18 eV above r²SCAN+rVV10's, whose gap is 1.42 eV with the supercell's settings. Unless it is said below, a deep level stays put while those edges move, so its depth changes by that edge's shift.", "The level (+1/−1) takes more than one electron at once (negative U), and there the charge 0 lies 0.33 eV higher with its hole self-trapped (and its self-interaction taken out).", "At a charge of −1, it has 4 P at 2.96 to 3.01 Å and 1 In at 3.29 Å, where In had 4 P at 2.57 to 2.64 Å and 1 In at 3.28 Å. At a charge of +1, it has 4 P at 3.00 to 3.11 Å and 1 In at 3.40 Å, where In had 4 P at 2.57 to 2.64 Å and 1 In at 3.28 Å, and lies 0.7 Å off the site, and one P atom has moved 1.1 Å away from the defect's site, and two P have formed a bond of 2.27 Å.", "The following capture's numbers are only for information, and aren't settled, since one of its two states is never stable. At a charge of 0 the defect can capture an electron from the conduction-band bottom, which frees 1.50 eV. The atoms then move, by 6.1 amu^½ Å in mass-weighted distance, and give 0.49 eV to phonons, so the emission peaks at 1.01 eV. Of that relaxation, 0.10 eV is the correction for the cell's size, mostly for the ions' polarisation beyond it. The motion and its forces are only those within the cell. By the forces that set off that motion, the phonons' mean energy is 21 meV, and so the Huang–Rhys factor is 23. That makes the band 0.24 eV wide at half its height in the cold, and 0.38 eV at 300 K. The two states' parabolas cross 0.53 eV up, which is the classical barrier to capture without light. Any error in HSE06's gap passes into these energies. This capture is at the level (0/−1), 0.32 eV above the valence-band top and 1.50 eV below the conduction-band bottom. That isn't among the levels above, since the state at a charge of 0 misses being stable by 0.33 eV where it comes nearest. In that state the hole traps itself. It is shared by two P, which close from 3.81 to 3.37 Å and hold 35% and 22% of its orbital.", "With the Fermi level at the valence-band top, the formation energy is 2.52 eV at a charge of 0. By these runs that charge is never stable.", "The remaining notes are on the crystal's structure and ground state.", "Learned potentials relaxed some other structures of this formula and put them higher, and DFT didn't calculate them, so one may still be lower."], "on_the_method": {"known_error": "This sort of defect wasn't checked systematically, but donors' levels deeper than 0.1 eV were 0.4 eV from measured ones on average, and anion vacancies' 0.6 eV; formation energies were 0.5 eV off for Schottky and Frenkel pairs, nearly all in halides, and a like calculation of neutral oxygen vacancies was 0.8 eV off."}}, "run_times": {"this_property": ["Our DFT code, r²SCAN single point (18 atoms, 24 k-points): 9 s on 4 vCPUs (AMD EPYC).", "Our DFT code, r²SCAN single point (18 atoms, 90 k-points): 9 s on 16 vCPUs (AMD EPYC).", "Our DFT code, r²SCAN single point with band energies, 3 runs (18 atoms, 24 k-points): from 9 s (bands at 15 k-points) to 17 s (bands at 58 k-points) on 16 vCPUs (AMD EPYC), summing to 36 s.", "Our DFT code, HSE06 single point with band energies (18 atoms, 30 k-points, bands at 3 k-points): 4.6 min on 32 vCPUs (AMD EPYC).", "Our DFT code, r²SCAN single point with band energies (18 atoms, 36 k-points, bands at 4 k-points): 23 s on 4 vCPUs (AMD EPYC).", "Our DFT code, r²SCAN DFPT Γ-point phonons, permittivity and Born charges with their ground state (18 atoms, 30 k-points, further k-points of its own for the field's response): 2.4 min on 16 vCPUs (AMD EPYC).", "pydefect, finite-size charge corrections, 27 runs: 2 to 3 s each on 4 vCPUs, summing to 64 s.", "Its runs, timed or not, include those on the perfect crystal, and any on an element, but not those behind its hull of competing phases."]}}